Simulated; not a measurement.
{"formula": "Rb2NaSbCl6", "space_group": "Fm-3m", "property": "orbital make-up of the electronic states", "method": {"name": "r²SCAN+rVV10, with Löwdin's projections of the states", "program": "our DFT code", "known_error": "In our tests on 61 crystals, our DFT code and VASP agreed within 0.05 eV on a centre and 1 point on a share nine times in ten, but another choice of orbitals often changes a share by 10 to 60% of itself, and typically moves a centre by 0.1 eV, or by 0.3 for an early metal's d and 0.7 for a metal's p."}, "notes": ["Our DFT code projects the states on free atoms' orbitals, made orthogonal by Löwdin's method, and our own script averages over energy, so counts and shares are approximate.", "A shell's centre is the mean energy of the middle 80% of its filled states, over all its element's atoms, and its marks are the means around their 10% and 90% points. Its count includes its share of the bonds, so a formally empty shell has one too.", "Energies are from the valence-band top, and states are counted down to −17 eV. A shell may have gaps between its marks, so its centre is a mean and needn't be a level. Weight in a distant band can pull a mark far out, and the centre too.", "The shares of the highest filled and the lowest empty state are means over any states that are degenerate with them. Those within 0.3 eV can differ, since a flatter band nearby can outweigh that state.", "The rest of the states lies in shells that aren't named, such as most elements' outer s, or in no orbital, as between the atoms. Most metals' empty p shells aren't projected on, so their neighbours' counts and shares take in part of that weight.", "These states are calculated without spin–orbit coupling, which would split Rb 4p and Sb 5p.", "The remaining notes are on the crystal's structure and ground state.", "The gap of a halide in r²SCAN+rVV10 is typically 25 to 35% too narrow, by our tests."], "values": {"filled_shells": {"Rb 4p": {"electrons_per_atom": 6.0, "centre_eV": -10.07, "lower_mark_eV": -10.1, "upper_mark_eV": -10.0}, "Sb 5s": {"electrons_per_atom": 2.0, "centre_eV": -6.97, "lower_mark_eV": -12.4, "upper_mark_eV": -0.1}, "Sb 5p": {"electrons_per_atom": 1.9, "centre_eV": null, "lower_mark_eV": null, "upper_mark_eV": -4.0}, "Cl 3p": {"electrons_per_atom": 5.6, "centre_eV": -2.38, "lower_mark_eV": -4.0, "upper_mark_eV": -1.4}}, "shares_within_0.3_eV_of_the_valence_band_top_percent": {"Cl 3p": 72, "Sb 5s": 26, "the rest": 2}, "shares_within_0.3_eV_of_the_conduction_band_bottom_percent": {"Sb 5p": 60, "Cl 3p": 18, "the rest": 22}, "shares_of_the_highest_filled_state_percent": {"Cl 3p": 73, "Sb 5s": 26, "the rest": 2}, "shares_of_the_lowest_empty_state_percent": {"Sb 5p": 59, "Cl 3p": 14, "the rest": 26}}, "structure": {"cell": {"a": 10.58}, "sites": [["Rb", "8c", 0.25, 0.25, 0.25], ["Na", "4a", 0, 0, 0], ["Sb", "4b", 0.5, 0.5, 0.5], ["Cl", "24e", 0.2517, 0, 0]], "relaxed_in": "r²SCAN+rVV10", "starting_structure": "a calculated one from the Materials Project"}, "ground_state": {"method": "r²SCAN+rVV10", "program": "our DFT code", "energy_above_hull_meV_per_atom": 29, "magnetic_order": "none"}, "notes_on_the_results": {"notes": ["Part of Sb 5p lies far down, among the s bands, which pull its lower mark down to −14.7 eV, and can pull its centre too, which comes out at −5.74 eV, so neither is given as a value.", "The highest energy at which Rb 4p holds most of the states is −9.99 eV, and the next band begins 1.20 eV above that.", "The remaining notes are on the crystal's structure and ground state.", "Another structure of this formula, one from Alexandria in space group P2_1/c, lies 19 meV per atom below the crystal."]}, "run_times": {"this_property": ["Our DFT code, r²SCAN+rVV10 single point with density of states (10 atoms, 4×4×4 k-mesh, 9×9×9 k-mesh for the density of states): 13 s on 16 vCPUs (Intel Xeon)."]}}